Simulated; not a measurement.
{"formula": "Ca5Co2Nb4O18", "space_group": "Pc", "property": "electric field gradients and quadrupole couplings", "method": {"name": "r²SCAN+U (U = 2.3 eV on Co)", "program": "dft", "known_error": "In our tests on 74 crystals, none a known magnet or with a U, 83 quadrupole couplings lay typically 10% from the measured ones, but small ones can be far off, and in four salts with nearly degenerate d orbitals Fe's Mössbauer splittings were mostly 1.6 to 3 times too large."}, "notes": ["The gradients are for atoms at rest. Vzz is the tensor's principal value of largest size. A coupling is the size of eQVzz/h, for the isotope's tabulated quadrupole moment Q (Stone, IAEA, INDC(NDS)-0833, 2021). A site's number counts its element's sites in the structure's order.", "The remaining notes are on the crystal's structure and ground state.", "In a compound of low-spin Fe, Co or Ni without moments, the gap in r²SCAN+U can be too wide as well as too narrow."], "caution": "Some of these results are doubtful; see the notes after them.", "structure": {"cell": {"a": 9.373, "b": 5.366, "c": 16.319, "beta": 124.7}, "sites": [["Ca", "2a", 0, 0.2348, 0], ["Ca", "2a", 0.1114, 0.2567, 0.8028], ["Ca", "2a", 0.3257, 0.2467, 0.6599], ["Ca", "2a", 0.4453, 0.2564, 0.4745], ["Ca", "2a", 0.7726, 0.262, 0.1362], ["Co", "2a", 0.3853, 0.2476, 0.0653], ["Co", "2a", 0.8881, 0.2522, 0.5693], ["Nb", "2a", 0.0467, 0.258, 0.4049], ["Nb", "2a", 0.2234, 0.2465, 0.2316], ["Nb", "2a", 0.5719, 0.2506, 0.9082], ["Nb", "2a", 0.7096, 0.2401, 0.7282], ["O", "2a", 0.0145, 0.4618, 0.1506], ["O", "2a", 0.0905, 0.0479, 0.6504], ["O", "2a", 0.1534, 0.1733, 0.3254], ["O", "2a", 0.2089, 0.4574, 0.9596], ["O", "2a", 0.235, 0.0373, 0.5111], ["O", "2a", 0.2885, 0.3192, 0.14], ["O", "2a", 0.3489, 0.4632, 0.8179], ["O", "2a", 0.4202, 0.0273, 0.3159], ["O", "2a", 0.4766, 0.1774, 0.9881], ["O", "2a", 0.5393, 0.4688, 0.6239], ["O", "2a", 0.559, 0.0321, 0.1662], ["O", "2a", 0.6279, 0.3213, 0.8121], ["O", "2a", 0.6875, 0.4625, 0.4925], ["O", "2a", 0.7662, 0.0411, 0.9932], ["O", "2a", 0.8186, 0.1751, 0.6563], ["O", "2a", 0.8836, 0.4593, 0.2892], ["O", "2a", 0.9113, 0.0565, 0.8449], ["O", "2a", 0.9666, 0.3235, 0.4859]], "relaxed_in": "r²SCAN+U (U = 2.3 eV on Co)", "starting_structure": "a calculated one from the Alexandria database"}, "values": {"sites": {"Ca1": {"Vzz_1e21_V_per_m2": 1.85, "asymmetry": 1.0, "isotope": "43Ca", "quadrupole_coupling_size_MHz": 1.82, "highest_NQR_line_MHz": 0.349}, "Ca2": {"Vzz_1e21_V_per_m2": -1.5, "asymmetry": 0.34, "isotope": "43Ca", "quadrupole_coupling_size_MHz": 1.48, "highest_NQR_line_MHz": 0.313}, "Ca3": {"Vzz_1e21_V_per_m2": -1.99, "asymmetry": 0.74, "isotope": "43Ca", "quadrupole_coupling_size_MHz": 1.96, "highest_NQR_line_MHz": 0.396}, "Ca4": {"Vzz_1e21_V_per_m2": -2.61, "asymmetry": 0.39, "isotope": "43Ca", "quadrupole_coupling_size_MHz": 2.58, "highest_NQR_line_MHz": 0.544}, "Ca5": {"Vzz_1e21_V_per_m2": -1.57, "asymmetry": 0.75, "isotope": "43Ca", "quadrupole_coupling_size_MHz": 1.55, "highest_NQR_line_MHz": 0.313}, "Co1": {"Vzz_1e21_V_per_m2": 0.5, "asymmetry": 0.7, "isotope": "59Co", "quadrupole_coupling_size_MHz": 5.1, "highest_NQR_line_MHz": 1.04}, "Co2": {"Vzz_1e21_V_per_m2": 0.53, "asymmetry": 0.92, "isotope": "59Co", "quadrupole_coupling_size_MHz": 5.43, "highest_NQR_line_MHz": 1.06}, "Nb1": {"Vzz_1e21_V_per_m2": -3.26, "asymmetry": 0.72, "Vzz_axis": "at 52° to its shortest bond (to O)", "isotope": "93Nb", "quadrupole_coupling_size_MHz": 25.2, "highest_NQR_line_MHz": 4.03}, "Nb2": {"Vzz_1e21_V_per_m2": 2.81, "asymmetry": 0.65, "Vzz_axis": "at 45° to its shortest bond (to O)", "isotope": "93Nb", "quadrupole_coupling_size_MHz": 21.7, "highest_NQR_line_MHz": 3.5}, "Nb3": {"Vzz_1e21_V_per_m2": -4.15, "asymmetry": 0.51, "Vzz_axis": "at 70° to its shortest bond (to O)", "isotope": "93Nb", "quadrupole_coupling_size_MHz": 32.1, "highest_NQR_line_MHz": 5.23}, "Nb4": {"Vzz_1e21_V_per_m2": 3.75, "asymmetry": 0.45, "Vzz_axis": "at 48° to its shortest bond (to O)", "isotope": "93Nb", "quadrupole_coupling_size_MHz": 29.0, "highest_NQR_line_MHz": 4.75}, "O1": {"Vzz_1e21_V_per_m2": 6.31, "asymmetry": 0.28, "isotope": "17O", "quadrupole_coupling_size_MHz": 3.91, "highest_NQR_line_MHz": 1.15}, "O2": {"Vzz_1e21_V_per_m2": 5.87, "asymmetry": 0.26, "isotope": "17O", "quadrupole_coupling_size_MHz": 3.63, "highest_NQR_line_MHz": 1.08}, "O3": {"Vzz_1e21_V_per_m2": 2.2, "asymmetry": 0.67, "isotope": "17O", "quadrupole_coupling_size_MHz": 1.36, "highest_NQR_line_MHz": 0.381}, "O4": {"Vzz_1e21_V_per_m2": 6.04, "asymmetry": 0.37, "isotope": "17O", "quadrupole_coupling_size_MHz": 3.74, "highest_NQR_line_MHz": 1.09}, "O5": {"Vzz_1e21_V_per_m2": 6.67, "asymmetry": 0.27, "isotope": "17O", "quadrupole_coupling_size_MHz": 4.13, "highest_NQR_line_MHz": 1.22}, "O6": {"Vzz_1e21_V_per_m2": 5.9, "asymmetry": 0.25, "isotope": "17O", "quadrupole_coupling_size_MHz": 3.65, "highest_NQR_line_MHz": 1.08}, "O7": {"Vzz_1e21_V_per_m2": -2.35, "asymmetry": 0.54, "isotope": "17O", "quadrupole_coupling_size_MHz": 1.45, "highest_NQR_line_MHz": 0.415}, "O8": {"Vzz_1e21_V_per_m2": -1.92, "asymmetry": 0.07, "isotope": "17O", "quadrupole_coupling_size_MHz": 1.19, "highest_NQR_line_MHz": 0.357}, "O9": {"Vzz_1e21_V_per_m2": 6.85, "asymmetry": 0.04, "isotope": "17O", "quadrupole_coupling_size_MHz": 4.24, "highest_NQR_line_MHz": 1.27}, "O10": {"Vzz_1e21_V_per_m2": 5.94, "asymmetry": 0.38, "isotope": "17O", "quadrupole_coupling_size_MHz": 3.67, "highest_NQR_line_MHz": 1.07}, "O11": {"Vzz_1e21_V_per_m2": 4.51, "asymmetry": 0.6, "isotope": "17O", "quadrupole_coupling_size_MHz": 2.79, "highest_NQR_line_MHz": 0.79}, "O12": {"Vzz_1e21_V_per_m2": -2.19, "asymmetry": 0.32, "isotope": "17O", "quadrupole_coupling_size_MHz": 1.36, "highest_NQR_line_MHz": 0.4}, "O13": {"Vzz_1e21_V_per_m2": 6.34, "asymmetry": 0.1, "isotope": "17O", "quadrupole_coupling_size_MHz": 3.92, "highest_NQR_line_MHz": 1.17}, "O14": {"Vzz_1e21_V_per_m2": 5.31, "asymmetry": 0.23, "isotope": "17O", "quadrupole_coupling_size_MHz": 3.28, "highest_NQR_line_MHz": 0.976}, "O15": {"Vzz_1e21_V_per_m2": 6.42, "asymmetry": 0.1, "isotope": "17O", "quadrupole_coupling_size_MHz": 3.97, "highest_NQR_line_MHz": 1.19}, "O16": {"Vzz_1e21_V_per_m2": 2.24, "asymmetry": 0.59, "isotope": "17O", "quadrupole_coupling_size_MHz": 1.38, "highest_NQR_line_MHz": 0.392}, "O17": {"Vzz_1e21_V_per_m2": 2.28, "asymmetry": 0.43, "isotope": "17O", "quadrupole_coupling_size_MHz": 1.41, "highest_NQR_line_MHz": 0.409}, "O18": {"Vzz_1e21_V_per_m2": 4.67, "asymmetry": 0.17, "isotope": "17O", "quadrupole_coupling_size_MHz": 2.89, "highest_NQR_line_MHz": 0.862}}}, "ground_state": {"method": "r²SCAN+U", "program": "dft", "energy_above_hull_meV_per_atom": 53, "magnetic_order": "none"}, "notes_on_the_results": {"notes": ["By Löwdin's projections, Nb1's d orbitals hold 3.10 electrons, and dxy + dx²−y² − (dxz + dyz)/2 − dz² is −0.03, with z along the axis of Vzz; Nb3's d orbitals hold 3.08 electrons, and dxy + dx²−y² − (dxz + dyz)/2 − dz² is −0.05, with z along the axis of Vzz; Nb4's d orbitals hold 3.10 electrons, and dxy + dx²−y² − (dxz + dyz)/2 − dz² is +0.03, with z along the axis of Vzz. These counts move charge from anions to cations, so they compare only between sites with like neighbours, and to about 0.03 electron. A positive imbalance makes Vzz more positive, but uneven p orbitals, which aren't counted, often outweigh it.", "Where the asymmetry is near 1, Vzz's sign and axis say little."]}, "run_times": {"this_property": ["r²SCAN+U single point with electric field gradients (58 atoms, 60 k-points): 2.4 min on 16 vCPUs (Intel Xeon).", "r²SCAN+U single point (58 atoms, 60 k-points): 2.4 min on 16 vCPUs (Intel Xeon).", "Together these used 76 vCPU-minutes."]}}